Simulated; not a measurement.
{"material": "amorphous Ti₃₇Ta₃₃Nb₃₀ oxide", "nominal_atomic_percent": {"Nb": 9.05, "O": 69.83, "Ta": 9.95, "Ti": 11.16}, "how_its_cells_were_made": "The learned potential PET-MAD-S 1.6 cooled 6 melts of about 98 atoms (starting temperature 3700 to 4400 K) at 80 to 98 K/ps, with its pressure corrected to DFT's, to 45% of their starting temperature, and then to 300 K in a few ps. VASP, in r²SCAN+rVV10 without spin, then relaxed each glass's atoms and volume at 0 K. Springs kept the hot anions from pairing. So fast a quench leaves more disorder than a real glass has, and the composition may really crystallise or unmix.", "cells": 6, "density": {"method": "The volume that VASP's r²SCAN+rVV10 gave after the learned potential's quench.", "known_error": "It was 4% from the measured density (root mean square) in 45 oxide glasses and dense films.", "g_per_cm3": 5.38}, "thermal_conductivity": {"method": "Calculated by the harmonic theory of Allen and Feldman, in r²SCAN+rVV10 without spin, by our plane-wave PAW DFT code. That relaxed each cell's atoms again at its volume, to 0.003 eV/Å, and found its force constants by perturbation theory, at 500 eV and Γ. They were interpolated to 4×4×4 wavevectors, with the long-ranged forces of the Born charges. A mode's diffusivity sums its couplings to the others by the heat flux, and we gave that sum's delta function a Gaussian's standard deviation of 1.1 to 1.2 meV, which is four spacings of the lower half of the modes. The modes have Bose–Einstein statistics, and the structure is frozen at every temperature. Anharmonicity, the long free paths of sound waves, any electrons' heat and a film's interfaces are left out.", "known_error": "It usually reads low, and it failed its check on films. For about 55 bulk oxide glasses at room temperature, it gave a median 0.8 of the measured value, and 0.65 to 1.1 for eight in ten. About a quarter of those were measured as diffusivities, which we multiplied by our own heat capacities. For 19 oxide and nitride films the median was 0.8 too, but that range was 0.5 to 1.6, and it predicted the changes between one laboratory's films no better than assuming none. In–Zn and In–Ga–Zn oxides read 0.45 to 0.75, and no oxide of Hf or Zr could be checked. Other temperatures are nearly unchecked, and the cold values can be much lower still, as Si₃N₄'s was at 100 K.", "numerical_tests": "In tests on three to fourteen oxide cells each, other k-points, a higher cutoff or HSE06 moved the value at 300 K by under 2%. Twice the atoms moved Al₂O₃'s by 2%, and SiO₂'s by −1 ± 8%. VASP's force constants, with our own sum, agreed within 3% in two cells.", "at_300_k_w_per_m_k": 0.801, "its_standard_error_over_the_cells": 0.03, "by_cell_at_300_k_w_per_m_k": {"1": 0.785, "2": 0.843, "3": 0.756, "4": 0.808, "5": 0.699, "6": 0.913}, "thermal_diffusivity_at_300_k_mm2_per_s": 0.349, "by_temperature_w_per_m_k": {"100 K": 0.394, "150 K": 0.548, "200 K": 0.659, "250 K": 0.741, "300 K": 0.801, "400 K": 0.879, "500 K": 0.925, "600 K": 0.953}}, "minimum_thermal_conductivity": {"method": "Cahill and Pohl's formula, for comparison, with the speeds of sound from Voigt's averages of VASP's r²SCAN+rVV10 elastic constants. For those a learned potential proposed how the ions follow a strain.", "known_error": "For about 75 oxides and nitrides, the value at 300 K was a median 1.0 times the measured one, and 0.7 to 1.6 for eight in ten. Such cells' Young's moduli average about a fifth under the measured ones, so the speeds are probably a tenth low.", "longitudinal_and_transverse_speeds_km_per_s": [4.71, 2.63], "at_300_k_w_per_m_k": 0.9, "at_high_temperature_w_per_m_k": 0.99}, "thermodynamics": {"method": "Our harmonic sums over the same r²SCAN+rVV10 modes of our DFT code, at constant volume.", "known_error": "They weren't checked against measurements. They leave out anharmonicity, expansion, the glass transition and the configurational entropy.", "heat_capacity_j_per_g_k": {"100 K": 0.173, "150 K": 0.263, "200 K": 0.333, "250 K": 0.386, "300 K": 0.426, "400 K": 0.479, "500 K": 0.51, "600 K": 0.529}, "vibrational_entropy_at_300_k_j_per_k_and_mole_of_atoms": 19.1, "zero_point_energy_mev_per_atom": 72.8}, "vibrations": {"method": "Our sums over the same harmonic r²SCAN+rVV10 modes and Allen–Feldman diffusivities of our DFT code, with the cells pooled. A participation ratio is 1 where all atoms share a mode's energy equally.", "known_error": "They weren't checked against measurements. In four cells of various glasses, VASP's wavenumbers agreed within about 5 cm⁻¹ (root mean square). So small a cell describes the lowest band poorly, and overstates a localised mode's participation ratio.", "columns": ["per cent of the modes", "their mean diffusivity in mm²/s", "per cent of the conductivity at 300 K", "their mean participation ratio at Γ", "per cent of the infrared intensity at Γ, by the Born charges of every cell"], "by_wavenumber_per_cm": {"0 to 100": [8.8, 0.582, 19.7, 0.26, 0.6], "100 to 200": [16.5, 0.394, 24.3, 0.4, 4.4], "200 to 300": [17.5, 0.354, 21.5, 0.44, 12.3], "300 to 400": [14.3, 0.295, 13.2, 0.4, 14.0], "400 to 500": [12.7, 0.236, 8.1, 0.33, 16.8], "500 to 600": [9.6, 0.242, 5.3, 0.27, 20.1], "600 to 700": [8.7, 0.248, 4.0, 0.26, 20.3], "700 to 800": [3.4, 0.257, 1.3, 0.21, 4.9], "800 to 900": [4.4, 0.384, 1.9, 0.24, 4.6], "900 to 1000": [3.7, 0.231, 0.8, 0.15, 1.9], "1000 to 1100": [0.3, 0.071, 0.0, 0.07, 0.1]}}, "dielectric_response": {"method": "Perturbation theory in r²SCAN+rVV10 by our DFT code, on a shifted 2×2×2 mesh, with the ions' part from the harmonic modes at Γ. One soft mode can dominate that part in a cell, so these are medians over every cell.", "known_error": "These weren't themselves checked against measurements. In 356 oxide cells both constants were a median 2% above those of a method in VASP, whose static constant erred by about 25% against measured oxides. That one was 1.6 to 1.8 times too high for five of nine films with much La or Zr, and only 0.4 to 0.6 of the four highest measured constants, those of Nb₂O₅, SrTa₂O₆, LaLuO₃ and a bismuth borate.", "electronic_dielectric_constant": 4.76, "static_dielectric_constant": 22.3, "mean_born_charges_e": {"Nb": 6.24, "O": -2.56, "Ta": 6.51, "Ti": 5.2}}, "run_times": ["r²SCAN+rVV10 relaxation, perturbation theory with a field and Allen–Feldman sums in our DFT code, 6 runs (96 to 103 atoms): 475 to 669 s each on 16 vCPUs (AMD EPYC)."]}